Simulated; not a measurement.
{"formula": "AgZn14Al", "space_group": "Amm2", "property": "Bader charges", "method": {"name": "r²SCAN, with Bader's analysis of the density", "program": "our DFT code", "known_error": "In our tests on over 100 crystals, our DFT code's and VASP's mean charges of an element differed by 0.01 e in the median, and by about 0.3 e at most, in perchlorates, where our DFT code's match a calculation with all the electrons."}, "notes": ["Sites are numbered by element in the order of the structure's list, and are given only where an element's atoms differ by 0.05 e or more.", "A Bader charge is not an oxidation state: in a salt it's usually smaller, and in an alloy it also counts how the atoms share the space.", "Our own script averages the atoms' charges, and gives any maximum of the density on a bond between two like atoms of a non-metal or metalloid to those atoms.", "Electrons between the atoms, as in an electride, count as an atom's unless the density has a maximum there."], "structure": {"cell": {"a": 9.877, "b": 5.252, "c": 9.122}, "sites": [["Ag", "2a", 0, 0, 0], ["Zn", "2b", 0.5, 0, 0.1663], ["Zn", "2b", 0.5, 0, 0.6663], ["Zn", "4c", 0.2557, 0, 0.8328], ["Zn", "4c", 0.2555, 0, 0.3331], ["Zn", "4d", 0, 0.2503, 0.2499], ["Zn", "4e", 0.5, 0.2501, 0.4167], ["Zn", "8f", 0.2535, 0.2494, 0.5833], ["Al", "2a", 0, 0, 0.4997]], "relaxed_in": "r²SCAN", "starting_structure": "a calculated one from the Alexandria database"}, "values": {"mean_charges_e": {"Ag": -0.69, "Zn": -0.02, "Al": 1.02}, "charges_of_unlike_sites_e": {"Zn1": 0.01, "Zn2": 0.0, "Zn3": 0.03, "Zn4": -0.04, "Zn5": -0.13, "Zn6": -0.01, "Zn7": -0.01}, "mean_basin_volumes_Å3": {"Ag": 19.3, "Zn": 14.7, "Al": 11.3}}, "ground_state": {"method": "r²SCAN", "program": "our DFT code", "energy_above_hull_meV_per_atom": 28, "magnetic_order": "none"}, "run_times": {"this_property": ["Our DFT code, r²SCAN single point with Bader charges (16 atoms, 960 k-points): 50 s on 16 vCPUs (AMD EPYC)."]}}